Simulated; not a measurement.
{"formula": "MgCo2P2", "space_group": "I4/mmm", "property": "magnetic moments under pressure", "method": {"name": "r²SCAN, from cells of slightly less and more volume with the shape and atoms relaxed, at 0 K", "program": "dft", "known_error": "In our tests of r²SCAN on three strongly magnetic metals, the net moment's fall with pressure was within 12% of the measured one in two of them, but three times too small in YFe₂, and in 29 crystals whose d ln m/d ln V was 1 or more, another meta-GGA found no magnetic order in half, and typically differed by a factor of two in the rest."}, "notes": ["The remaining notes are on the crystal's structure and ground state.", "r²SCAN puts the magnetic metals Cr, Fe and Co too low in energy beside many of their compounds, so one that has been made can seem unstable, most of all where that element is among its competing phases.", "r²SCAN can give a metal moments that are too large, or that the real one lacks, and can choose the wrong order."], "caution": "The crystal's structure or ground state is in some doubt; see the notes after the results.", "values": {"log_moment_slope_with_log_volume": 2.4, "hydrostatic_bulk_modulus_GPa": 153}, "structure": {"cell": {"a": 3.769, "c": 8.935}, "sites": [["Mg", "2a", 0, 0, 0], ["Co", "4d", 0, 0.5, 0.25], ["P", "4e", 0, 0, 0.3761]], "relaxed_in": "r²SCAN", "starting_structure": "a calculated one from the Open Quantum Materials Database"}, "ground_state": {"method": "r²SCAN", "program": "dft", "energy_above_hull_meV_per_atom": 24, "magnetic_order": "antiferromagnetic", "kind_of_order_is_decided_in_this_method": false}, "notes_on_the_results": {"notes": ["With 2% less and more volume (steps of 0.02 in ln V), and the shape and atoms relaxed, in the same magnetic order, the pressure changes by +3.22 and −2.90 GPa, which is a bulk modulus of 153 GPa. Each 1% of volume changes a by 0.38% and c by 0.25%.", "The integral of the spin density's size, which is 0.27 μB per atom, changes by −4.74% when squeezed and by +4.84% when stretched, so d ln m/d ln V is 2.40.", "The remaining notes are on the crystal's structure and ground state.", "The magnetic order is undecided, since the lowest states are too close to rank with confidence."]}, "run_times": {"this_property": ["r²SCAN relaxation in a fixed cell, 5 runs (10 atoms, 726 k-points, spin-polarised): from 12 s (2 steps) to 16 s (3 steps) on 16 vCPUs (AMD EPYC), summing to 67 s."]}}